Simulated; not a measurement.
{"formula": "LaSiP3", "space_group": "P2_1/c", "property": "electric field gradients and quadrupole couplings", "method": {"name": "r²SCAN", "program": "dft", "known_error": "In our tests on 74 crystals, 83 quadrupole couplings of various elements lay typically 10% from the measured ones, and within 25% four times in five, though small ones can be far off."}, "notes": ["The gradients are for atoms at rest. Vzz is the tensor's principal value of largest size. A coupling is the size of eQVzz/h, for the isotope's tabulated quadrupole moment Q (Stone, IAEA, INDC(NDS)-0833, 2021). A site's number counts its element's sites in the structure's order."], "caution": "Some of these results are doubtful; see the notes after them.", "structure": {"cell": {"a": 4.359, "b": 12.879, "c": 7.903, "beta": 93.63}, "sites": [["La", "4e", 0.1723, 0.1877, 0.0402], ["Si", "4e", 0.4724, 0.5542, 0.8199], ["P", "4e", 0.1601, 0.058, 0.4556], ["P", "4e", 0.3213, 0.71, 0.743], ["P", "4e", 0.3321, 0.526, 0.3986]], "relaxed_in": "r²SCAN", "starting_structure": "a calculated one from the Open Quantum Materials Database"}, "values": {"sites": {"La": {"Vzz_1e21_V_per_m2": 12.1, "asymmetry": 0.76, "Vzz_axis": "at 88° to its shortest bond (to P)", "isotope": "139La", "quadrupole_coupling_size_MHz": 60.1, "highest_NQR_line_MHz": 12.1}, "Si": {"Vzz_1e21_V_per_m2": -2.53, "asymmetry": 0.92}, "P1": {"Vzz_1e21_V_per_m2": -7.15, "asymmetry": 0.88}, "P2": {"Vzz_1e21_V_per_m2": 5.7, "asymmetry": 0.57}, "P3": {"Vzz_1e21_V_per_m2": 9.64, "asymmetry": 0.62}}}, "ground_state": {"method": "r²SCAN", "program": "dft", "energy_above_hull_meV_per_atom": 5, "magnetic_order": "none"}, "notes_on_the_results": {"notes": ["Where the asymmetry is near 1, Vzz's sign and axis say little.", "The remaining notes are on the crystal's structure and ground state.", "The crystal lies 5 meV per atom above another structure of this formula, one from the Materials Project in space group Pna2_1.", "At its size, the gap in r²SCAN is typically 20 to 40% too narrow, by our tests, and can be under half the real one."]}, "run_times": {"this_property": ["r²SCAN single point with electric field gradients (20 atoms, 108 k-points): 6 s on 16 vCPUs (AMD EPYC)."]}}